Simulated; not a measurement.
{"formula": "PBr7", "space_group": "Pnma", "property": "spin–orbit splittings at the band edges", "method": {"name": "r²SCAN with spin–orbit coupling", "program": "dft", "known_error": "In our tests on 11 semiconductors with no atom heavier than tellurium, r²SCAN's split-off energies were typically 5% under the measured ones (in Carrier and Wei, arXiv:cond-mat/0403409), while its gaps are usually too narrow, and its spin splittings have had only one test against measurement (Sakano et al., arXiv:1205.3005)."}, "notes": ["The bands, and so the gap, were made self-consistent with spin–orbit coupling, with no atom moved.", "The crystal has an inversion, which with time reversal keeps every level twofold, so no band's spins are split.", "The remaining notes are on the crystal's structure and ground state.", "The gap of a halide in r²SCAN+rVV10 is typically 25 to 35% too narrow, by our tests."], "values": {"r²SCAN_gap_without_the_coupling_eV": 1.73, "r²SCAN_gap_with_the_coupling_eV": 1.65, "valence_top_at": "Γ", "conduction_bottom_at": "Γ", "valence_spin_splitting_meV": 0, "valence_spin_splitting_coefficient_α_eV_Å": 0, "conduction_spin_splitting_meV": 0, "conduction_spin_splitting_coefficient_α_eV_Å": 0}, "structure": {"cell": {"a": 9.432, "b": 7.595, "c": 14.328}, "sites": [["P", "4c", 0.1124, 0.25, 0.153], ["Br", "4c", 0.0708, 0.25, 0.3017], ["Br", "4c", 0.065, 0.25, 0.5232], ["Br", "4c", 0.0848, 0.25, 0.7985], ["Br", "4c", 0.3121, 0.25, 0.8766], ["Br", "4c", 0.4137, 0.25, 0.4223], ["Br", "8d", 0.2369, 0.0226, 0.1133]], "relaxed_in": "r²SCAN+rVV10", "starting_structure": "a measured one from the Crystallography Open Database"}, "ground_state": {"method": "r²SCAN+rVV10", "program": "dft", "energy_above_hull_meV_per_atom": 0, "magnetic_order": "none"}, "notes_on_the_results": {"notes": ["Without the coupling, neither edge is a threefold level that lies clear of the other bands, so no split-off energy is given.", "The remaining notes are on the crystal's structure and ground state.", "Its volume ends 6% smaller than in the measured structure from which it began. The calculation leaves out thermal and zero-point expansion."]}, "run_times": {"this_property": ["r²SCAN single point (32 atoms, 12 k-points): 21 s on 4 vCPUs (AMD EPYC).", "r²SCAN single point (32 atoms, 36 k-points): 15 s on 16 vCPUs (AMD EPYC).", "r²SCAN single point with band energies, 2 runs (32 atoms, 12 k-points): 10 s (bands at 4 k-points) and 23 s (bands at 28 k-points) on 16 vCPUs (AMD EPYC).", "r²SCAN+SOC single point with band energies (32 atoms, 12 k-points, with a search for the band edges over many further k-points): 30 s on 16 vCPUs (AMD EPYC).", "Together these used 22 vCPU-minutes."]}}